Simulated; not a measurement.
{"formula": "AcGaWO6", "space_group": "P312", "property": "orbital make-up of the electronic states", "method": {"name": "r²SCAN, with Löwdin's projections of the states", "program": "our DFT code", "known_error": "In our tests on 61 crystals, our DFT code and VASP agreed within 0.05 eV on a centre and 1 point on a share nine times in ten, but another choice of orbitals often changes a share by 10 to 60% of itself, and typically moves a centre by 0.1 eV, or by 0.3 for an early metal's d and 0.7 for a metal's p."}, "notes": ["Our DFT code projects the states on free atoms' orbitals, made orthogonal by Löwdin's method, and our own script averages over energy, so counts and shares are approximate.", "A shell's centre is the mean energy of the middle 80% of its filled states, over all its element's atoms, and its marks are the means around their 10% and 90% points. Its count includes its share of the bonds, so a formally empty shell has one too.", "What a shell has below the lowest energy that is counted, as in the 2s bands of N, O and F, is left out, so its count can be short.", "Energies are from the valence-band top, and states are counted down to −12 eV, or −17 for Ga 4s. A shell may have gaps between its marks, so its centre is a mean and needn't be a level. Weight in a distant band can pull a mark far out, and the centre too.", "The shares of the highest filled and the lowest empty state are means over any states that are degenerate with them. Those within 0.3 eV can differ, since a flatter band nearby can outweigh that state.", "The rest of the states lies in shells that aren't named, such as most elements' outer s, or in no orbital, as between the atoms. Most metals' empty p shells aren't projected on, so their neighbours' counts and shares take in part of that weight.", "The d shell of Ac is wide enough to take in part of the neighbours' states, so its weight in the filled states can be too high.", "The f shell of Ac is empty in the free atom, so its count is mixed in from other states, and its weight in the filled states depends much on the projection.", "These states are calculated without spin–orbit coupling, which would split W 5d.", "The remaining notes are on the crystal's structure and ground state.", "In a wide-gap oxide of Ti, V, Nb, Ta, Mo or W, the gap in r²SCAN is typically 0 to 15% below the measured edge of absorption, by our tests.", "With spin–orbit coupling a gap in r²SCAN is usually too narrow, so it needn't be nearer the real one than the gap without."], "values": {"filled_shells": {"Ga 4s": {"electrons_per_atom": 0.5, "centre_eV": -5.27, "lower_mark_eV": -6.0, "upper_mark_eV": -2.4}, "Ga 4p": {"electrons_per_atom": 0.7, "centre_eV": -3.6, "lower_mark_eV": -4.8, "upper_mark_eV": -1.3}, "Ac 6d": {"electrons_per_atom": 0.9, "centre_eV": -2.65, "lower_mark_eV": -4.8, "upper_mark_eV": -0.8}, "Ac 5f": {"electrons_per_atom": 0.4, "centre_eV": -2.04, "lower_mark_eV": -4.7, "upper_mark_eV": -0.4}, "W 5d": {"electrons_per_atom": 3.0, "centre_eV": -4.05, "lower_mark_eV": -5.3, "upper_mark_eV": -2.1}, "O 2p": {"electrons_per_atom": 4.8, "centre_eV": -2.07, "lower_mark_eV": -4.7, "upper_mark_eV": -0.4}}, "shares_within_0.3_eV_of_the_valence_band_top_percent": {"O 2p": 94, "Ac 5f": 1, "Ac 6d": 1, "the rest": 4}, "shares_within_0.3_eV_of_the_conduction_band_bottom_percent": {"W 5d": 64, "O 2p": 16, "Ga 4s": 10, "Ac 6d": 6, "Ac 5f": 1, "the rest": 3}, "shares_of_the_highest_filled_state_percent": {"O 2p": 94, "Ac 5f": 1, "the rest": 5}, "shares_of_the_lowest_empty_state_percent": {"W 5d": 65, "Ga 4s": 11, "O 2p": 10, "Ac 6d": 10, "the rest": 3}}, "structure": {"cell": {"a": 5.191, "c": 5.333}, "sites": [["Ga", "1a", 0, 0, 0], ["Ac", "1d", "1/3", "2/3", 0.5], ["W", "1e", "2/3", "1/3", 0], ["O", "6l", 0.3415, 0.0556, 0.2052]], "relaxed_in": "r²SCAN", "starting_structure": "a calculated one from the Alexandria database"}, "ground_state": {"method": "r²SCAN", "program": "our DFT code", "energy_above_hull_meV_per_atom": 64, "magnetic_order": "none"}, "run_times": {"this_property": ["Our DFT code, r²SCAN single point with density of states (9 atoms, 180 k-points, 1,859-point k-mesh for the density of states): 11 s on 16 vCPUs (AMD EPYC)."]}}